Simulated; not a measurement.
{"formula": "CaCo2Ga", "space_group": "Pmma", "property": "orbital make-up of the electronic states", "method": {"name": "r²SCAN, with Löwdin's projections of the states", "program": "our DFT code", "known_error": "In our tests on 61 crystals, our DFT code and VASP agreed within 0.05 eV on a centre and 1 point on a share nine times in ten, but another choice of orbitals often changes a share by 10 to 60% of itself, and typically moves a centre by 0.1 eV, or by 0.3 for an early metal's d and 0.7 for a metal's p."}, "notes": ["Our DFT code projects the states on free atoms' orbitals, made orthogonal by Löwdin's method, and our own script averages over energy, so counts and shares are approximate.", "A shell's centre is the mean energy of the middle 80% of its filled states, over all its element's atoms, and its marks are the means around their 10% and 90% points. Its count includes its share of the bonds, so a formally empty shell has one too.", "Energies are from the Fermi level, and states are counted down to −12 eV, or −17 for Ga 4s and Ga 4p. A shell may have gaps between its marks, so its centre is a mean and needn't be a level. Weight in a distant band can pull a mark far out, and the centre too.", "Densities of states are of both spins, and are converged to about 5%, except beside narrow peaks and in dips. Those at the Fermi level are averaged over about 0.1 eV, so beside a steep edge they take in its tail.", "The rest of the states lies in shells that aren't named, such as most elements' outer s, or in no orbital, as between the atoms. Most metals' empty p shells aren't projected on, so their neighbours' counts and shares take in part of that weight.", "The empty d shell of Ca is projected on for the shares, and not for the counts.", "The d shell of Ca is wide enough to take in part of the neighbours' states, so its weight at the Fermi level can be too high.", "The remaining notes are on the crystal's structure and ground state.", "r²SCAN puts the magnetic metals Cr, Fe and Co too low in energy beside many of their compounds, so one that has been made can seem unstable, most of all where that element is among its competing phases.", "r²SCAN can give a metal moments that are too large, or that the real one lacks, and can choose the wrong order."], "structure": {"cell": {"a": 4.952, "b": 3.931, "c": 6.985}, "sites": [["Ca", "2e", 0.25, 0, 0.3251], ["Co", "2b", 0, 0.5, 0], ["Co", "2e", 0.25, 0, 0.9161], ["Ga", "2f", 0.25, 0.5, 0.6807]], "relaxed_in": "r²SCAN", "starting_structure": "a calculated one from the Alexandria database"}, "values": {"filled_shells": {"Co 3d": {"electrons_per_atom": 7.8, "centre_eV": -2.73, "lower_mark_eV": -4.5, "upper_mark_eV": -1.0}, "Ga 4s": {"electrons_per_atom": 1.5, "centre_eV": -6.38, "lower_mark_eV": -8.2, "upper_mark_eV": -2.6}, "Ga 4p": {"electrons_per_atom": 2.8, "centre_eV": -2.35, "lower_mark_eV": -5.2, "upper_mark_eV": -0.5}}, "states_at_the_fermi_level_per_eV_per_atom": 0.47, "mean_states_per_eV_per_atom_in_ranges_from_the_fermi_level": {"−1.5 to 0 eV": 0.64, "−0.3 to 0 eV": 0.61, "0 to 0.3 eV": 0.44, "0 to 1.5 eV": 0.83}, "shares_at_the_fermi_level_percent": {"Co 3d": 48, "Ga 4p": 23, "Ca 3d": 13, "Ga 4s": 2, "the rest": 15}, "states_at_the_fermi_level_per_eV_per_atom_of_its_element": {"Ca 3d": 0.24, "Co 3d": 0.45, "Ga 4s": 0.039, "Ga 4p": 0.43}}, "ground_state": {"method": "r²SCAN", "program": "our DFT code", "energy_above_hull_meV_per_atom": 71, "magnetic_order": "ferromagnetic"}, "notes_on_the_results": {"notes": ["Within 1.5 eV of the Fermi level the density of states, per eV and atom and averaged over about 0.1 eV, is highest (1.29) at +0.75 eV. Within 1.5 eV of the Fermi level it is lowest (0.42) at +0.10 eV."]}, "run_times": {"this_property": ["Our DFT code, r²SCAN single point with density of states, 2 runs (8 atoms, 315 k-points, 2,210-point k-mesh for the density of states, spin-polarised): 2.2 to 4.3 min each on 16 vCPUs (Intel Xeon).", "Of these, the runs added for the analysis of the shells (methods run: r²SCAN) used 70 vCPU-minutes.", "Of these, the runs added for the analysis of the Fermi level (methods run: r²SCAN) used 35 vCPU-minutes.", "A calculation may also rest on runs that weren't added for it."]}}